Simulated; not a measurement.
{"material": "amorphous SiO₂/largely crystalline HfO₂ with an oxide layer of 75% Y and 25% Ge", "family": "dipole layers between amorphous silica and largely crystalline hafnia", "design": {"dopant": "Y", "codopant": "Ge", "share": 25}, "added_cations_1e14_per_cm2": {"Ge": 1.81, "Y": 5.44}, "method": "Learned potentials made this structure. NEP89 quenched the two films, and PET-MAD relaxed them, and then, with every mass set to 25 u, melted the middle of the stack at 5000 K, held it at 3200 K for 4.5 ps, cooled it to 1400 K in 9 ps and then to 100 K, and relaxed it. r²SCAN at 500 eV (PAW, Γ point, dipole correction) then relaxed it for up to 12 steps, towards 0.12 eV/Å. Atoms tagged 0 stayed where the potentials put them, and those tagged 2 moved as one body. The undoped stacks' and crystalline oxides' values were calculated beforehand in the DFT code, with the same PAW files. A threshold shift is the vacuum step of a blank, which is the same stack with a layer of HfO₂, less this stack's.", "check_against_measurements": "This method missed its check: for six elements, differences between mean shifts were 0.32 V off, where 0.25 was allowed and predicting no change gives 0.44. That supports a large change's direction, and not its size. The other quantities are unchecked. No measured shift was compared for Ge. Measured with Y alone, in other stacks: −0.14 V for 0.1 nm of its oxide, and −0.22 V for 0.7 nm (Zheng et al., IEEE Transactions on Electron Devices, 2022).", "limits": "There is no silicon channel, gate metal or fixed charge, and the layer was put at the interface by hand. The potentials have no explicit long-range electrostatics. PET-MAD's energies favour large dipoles more than r²SCAN's do, so it probably exaggerates differences between layers. The slab's free faces can set its gap. The melt's height is fixed by an assumed volume for each oxide, which the added thickness mostly repeats.", "note": "This is one small glass. Its step scatters from glass to glass by 0.6 to 1.2 V, depending on the layer, so only the mean of many is a prediction. A state's shares are as the DFT code divides it among the atoms, and another division would give other shares.", "zero_of_the_shifts": "The blank only adds HfO₂ to HfO₂, which should shift nothing, yet its vacuum step lies 0.26 ± 0.05 V from that of the stack with no layer, for an unknown cause. So the zero of these shifts is unsure by about that much, and those from the blank were mostly more negative than the measured ones.", "threshold_shift_of_all_cells_V": {"mean": -0.322, "standard_error": 0.075, "cells": 128, "mean_from_the_stack_with_no_layer": -0.057}, "r2SCAN": {"vacuum_step_hafnia_less_silica_eV": -2.375, "slab_gap_eV": 3.029, "highest_filled_state_shares": {"O": 0.95, "Si": 0.02, "Hf": 0.0, "Ge": 0.0, "Y": 0.03}, "lowest_empty_state_shares": {"O": 0.4, "Si": 0.0, "Hf": 0.59, "Ge": 0.0, "Y": 0.0}, "threshold_shift_V": 0.756, "largest_force_left_eV_per_angstrom": 0.104, "dopants": {"Ge": {"effective_coordination_number": 4.39, "oxygen_bond_angstrom": 1.813, "share_of_its_oxygens_on_Si": 0.38, "share_of_its_oxygens_on_Hf": 0.38}, "Y": {"effective_coordination_number": 4.79, "oxygen_bond_angstrom": 2.214, "share_of_its_oxygens_on_Si": 0.44, "share_of_its_oxygens_on_Hf": 0.52}}, "Si_O_Si_bridges": 43, "oxygens_on_one_Si": 10, "O_O_bonds": 0}, "structure_from_the_learned_potentials": {"cell_angstrom": [10.5, 10.5, 29.0], "elements": "O O O O O O Si Si O Si Si O Si Si O O O Si O O O O O Si O Si O O O O O O Si O O Si Si Si O Si O O O O Si O O O Si O O Si Si Si O Si O O O Si O Si O O O Si O O O Si O O O Hf O Hf O O Hf O O O O O Hf Hf O O O O O O Hf O Hf O O O O Hf O O O O O O Hf Hf Hf Hf O O Hf O O O Hf Hf O O O Hf O O O Hf Hf Hf O Hf O O O Hf Hf O O Hf O O O O O Hf O O O O Ge Y Ge O O O Y O Y Y O Y Y O O O O", "tags": "010010110101110000001111100001100101110110010101000011100010001111111111211221122212122212112112111122211112121122222122212122222121121112112111111111111111111111111", "positions_angstrom": [[6.141, 8.973, 7.319], [0.289, 1.285, 12.845], [9.391, 1.949, 9.079], [10.166, 5.298, 6.273], [1.193, 7.734, 9.722], [6.963, 2.756, 8.432], [8.355, 3.205, 9.188], [2.769, 6.515, 13.274], [1.742, 6.793, 5.501], [4.834, 8.923, 10.438], [8.683, 5.002, 6.879], [0.684, 9.121, 11.859], [8.042, 3.926, 12.298], [3.503, 9.223, 13.227], [5.403, 3.307, 6.474], [3.148, 7.397, 7.678], [1.824, 9.548, 8.002], [3.17, 6.574, 6.273], [3.683, 3.306, 8.452], [4.172, 9.455, 9.068], [6.096, 9.777, 10.99], [0.134, 9.662, 14.313], [9.95, 6.758, 11.282], [3.284, 2.958, 9.997], [5.142, 7.382, 10.105], [0.199, 6.823, 6.023], [8.494, 9.266, 6.595], [4.538, 7.1, 5.545], [6.724, 8.22, 5.024], [7.458, 10.175, 13.382], [2.316, 1.764, 10.459], [7.877, 6.436, 6.658], [0.592, 8.653, 8.589], [2.693, 4.199, 10.87], [10.077, 9.801, 9.072], [9.02, 0.404, 9.555], [0.843, 7.592, 11.258], [7.484, 9.732, 11.857], [7.638, 0.006, 8.833], [8.326, 6.695, 11.348], [2.476, 0.028, 13.31], [3.407, 5.007, 6.525], [8.854, 4.558, 8.453], [9.227, 3.331, 13.198], [5.357, 8.448, 5.962], [8.037, 5.54, 12.46], [4.016, 9.436, 6.304], [4.169, 3.754, 13.32], [8.147, 7.855, 5.813], [7.968, 3.675, 6.194], [6.979, 1.038, 6.486], [7.304, 10.127, 7.307], [5.209, 3.725, 12.002], [5.844, 5.976, 9.822], [8.627, 0.174, 11.114], [4.506, 4.257, 7.44], [0.11, 7.644, 7.425], [5.345, 5.358, 8.354], [10.142, 4.517, 16.089], [3.329, 9.028, 7.753], [9.567, 7.525, 5.045], [6.842, 2.643, 6.822], [8.209, 3.523, 10.749], [4.778, 9.239, 14.185], [3.772, 8.964, 11.676], [0.85, 10.244, 13.004], [5.466, 5.036, 11.091], [9.796, 8.643, 16.698], [7.46, 6.294, 10.004], [10.112, 2.284, 14.062], [2.12, 6.802, 11.824], [2.483, 8.065, 13.914], [10.102, 3.466, 23.974], [3.409, 9.239, 18.517], [10.083, 10.393, 20.379], [10.1, 10.156, 22.449], [4.85, 9.038, 22.162], [4.62, 5.383, 18.294], [4.612, 6.545, 19.894], [4.85, 6.316, 21.962], [4.851, 3.786, 22.152], [6.598, 3.467, 23.972], [0.815, 6.569, 15.668], [8.35, 9.042, 22.156], [4.935, 1.467, 19.806], [6.6, 4.905, 22.442], [10.102, 6.272, 23.914], [10.098, 1.023, 23.926], [6.567, 0.073, 20.266], [1.349, 9.036, 22.157], [10.055, 4.991, 20.285], [3.128, 2.433, 20.114], [1.349, 7.564, 23.546], [3.187, 10.434, 20.22], [3.026, 3.799, 18.6], [8.351, 3.791, 22.16], [4.81, 2.858, 18.2], [10.124, 7.699, 20.434], [5.709, 4.749, 15.969], [6.544, 9.357, 18.295], [4.858, 1.065, 21.965], [8.35, 6.319, 21.96], [3.097, 8.712, 23.976], [6.956, 2.64, 19.383], [3.04, 5.146, 20.35], [6.818, 10.122, 16.436], [6.281, 4.28, 18.16], [1.35, 2.317, 23.551], [8.537, 6.32, 19.805], [4.849, 7.566, 23.549], [2.964, 9.722, 16.614], [9.362, 1.541, 15.228], [10.102, 4.903, 22.443], [3.101, 6.27, 23.918], [1.354, 6.314, 21.96], [10.098, 8.714, 23.973], [3.1, 10.151, 22.448], [9.878, 8.976, 18.814], [6.599, 6.273, 23.917], [6.6, 8.715, 23.975], [8.351, 1.071, 21.965], [1.358, 1.112, 19.75], [1.352, 3.784, 22.156], [6.552, 5.447, 20.063], [3.101, 3.464, 23.973], [3.101, 4.902, 22.443], [8.349, 7.569, 23.544], [4.852, 2.319, 23.547], [3.103, 1.022, 23.917], [8.358, 1.234, 19.911], [1.346, 1.064, 21.968], [4.888, 0.228, 18.24], [2.756, 7.478, 19.265], [6.6, 10.157, 22.45], [9.378, 6.494, 16.458], [10.166, 6.785, 18.321], [8.214, 5.107, 17.953], [8.35, 2.318, 23.551], [4.523, 2.154, 15.384], [10.046, 2.276, 19.725], [6.604, 1.024, 23.925], [1.46, 5.03, 18.335], [8.464, 10.451, 18.397], [1.159, 6.363, 19.842], [1.261, 9.825, 18.56], [1.012, 3.054, 14.454], [2.882, 4.366, 16.064], [7.89, 7.957, 18.869], [4.408, 3.833, 15.16], [8.555, 10.027, 15.198], [1.256, 4.75, 15.292], [4.656, 2.594, 10.988], [6.604, 3.349, 12.756], [1.836, 5.248, 13.69], [2.188, 2.826, 12.404], [7.881, 8.145, 11.854], [1.312, 8.683, 15.801], [4.812, 0.157, 15.873], [5.144, 8.385, 19.564], [10.25, 3.762, 18.189], [5.668, 7.16, 15.293], [7.819, 7.144, 15.469], [1.576, 2.388, 18.14], [5.134, 8.275, 17.085], [4.293, 6.349, 13.734]]}, "structure_after_r2SCAN": {"cell_angstrom": [10.5, 10.5, 29.0], "elements": "O O O O O O Si Si O Si Si O Si Si O O O Si O O O O O Si O Si O O O O O O Si O O Si Si Si O Si O O O O Si O O O Si O O Si Si Si O Si O O O Si O Si O O O Si O O O Si O O O Hf O Hf O O Hf O O O O O Hf Hf O O O O O O Hf O Hf O O O O Hf O O O O O O Hf Hf Hf Hf O O Hf O O O Hf Hf O O O Hf O O O Hf Hf Hf O Hf O O O Hf Hf O O Hf O O O O O Hf O O O O Ge Y Ge O O O Y O Y Y O Y Y O O O O", "tags": "010010110101110000001111100001100101110110010101000011100010001111111111211221122212122212112112111122211112121122222122212122222121121112112111111111111111111111111", "positions_angstrom": [[6.141, 8.973, 7.319], [0.094, 1.112, 12.822], [9.391, 1.949, 9.079], [10.166, 5.298, 6.273], [1.182, 7.704, 9.698], [6.963, 2.756, 8.432], [8.344, 3.203, 9.182], [2.529, 6.267, 13.209], [1.742, 6.793, 5.501], [4.733, 8.864, 10.452], [8.683, 5.002, 6.879], [0.538, 8.964, 11.838], [7.913, 3.865, 12.292], [3.26, 8.998, 13.192], [5.403, 3.307, 6.474], [3.148, 7.397, 7.678], [1.824, 9.548, 8.002], [3.17, 6.574, 6.273], [3.683, 3.306, 8.452], [4.172, 9.455, 9.068], [6.01, 9.685, 11.003], [-0.192, 9.475, 14.25], [9.855, 6.63, 11.16], [3.306, 2.89, 9.983], [5.012, 7.318, 10.144], [0.199, 6.823, 6.023], [8.494, 9.266, 6.595], [4.538, 7.1, 5.545], [6.724, 8.22, 5.024], [7.313, 10.128, 13.35], [2.272, 1.74, 10.452], [7.877, 6.436, 6.658], [0.592, 8.653, 8.589], [2.73, 4.148, 10.857], [10.077, 9.801, 9.072], [9.01, 0.395, 9.562], [0.736, 7.466, 11.189], [7.413, 9.671, 11.835], [7.638, 0.006, 8.833], [8.243, 6.628, 11.341], [2.232, -0.222, 13.404], [3.407, 5.007, 6.525], [8.854, 4.558, 8.453], [9.088, 3.192, 13.161], [5.357, 8.448, 5.962], [7.98, 5.478, 12.474], [4.016, 9.436, 6.304], [3.964, 3.492, 13.222], [8.147, 7.855, 5.813], [7.968, 3.675, 6.194], [6.979, 1.038, 6.486], [7.304, 10.127, 7.307], [5.079, 3.621, 11.953], [5.746, 5.931, 9.854], [8.567, 0.115, 11.106], [4.506, 4.257, 7.44], [0.11, 7.644, 7.425], [5.345, 5.358, 8.354], [9.801, 4.287, 15.968], [3.329, 9.028, 7.753], [9.567, 7.525, 5.045], [6.842, 2.643, 6.822], [8.132, 3.495, 10.742], [4.536, 8.969, 14.151], [3.603, 8.897, 11.64], [0.62, 10.069, 13.005], [5.362, 4.992, 11.126], [9.452, 8.383, 16.598], [7.355, 6.248, 10.024], [9.896, 2.093, 14.04], [1.98, 6.616, 11.742], [2.251, 7.805, 13.86], [9.656, 3.195, 23.865], [3.004, 8.961, 18.44], [9.645, 10.113, 20.277], [9.655, 9.886, 22.339], [4.405, 8.767, 22.052], [4.198, 5.116, 18.185], [4.18, 6.264, 19.78], [4.404, 6.045, 21.853], [4.406, 3.516, 22.043], [6.153, 3.196, 23.862], [0.496, 6.324, 15.567], [7.905, 8.771, 22.046], [4.499, 1.197, 19.71], [6.155, 4.634, 22.333], [9.657, 6.002, 23.804], [9.653, 0.752, 23.816], [6.15, -0.186, 20.16], [0.904, 8.766, 22.048], [9.626, 4.718, 20.174], [2.677, 2.154, 19.998], [0.904, 7.293, 23.436], [2.766, 10.163, 20.132], [2.604, 3.527, 18.475], [7.906, 3.521, 22.05], [4.413, 2.606, 18.164], [9.697, 7.421, 20.335], [5.412, 4.464, 15.931], [6.134, 9.096, 18.207], [4.413, 0.795, 21.855], [7.905, 6.048, 21.85], [2.652, 8.442, 23.866], [6.61, 2.381, 19.233], [2.604, 4.87, 20.238], [6.414, 9.871, 16.347], [5.881, 4.028, 18.039], [0.905, 2.047, 23.441], [8.115, 6.055, 19.694], [4.404, 7.295, 23.439], [2.606, 9.439, 16.535], [9.114, 1.381, 15.209], [9.657, 4.632, 22.333], [2.656, 5.999, 23.808], [0.909, 6.043, 21.85], [9.653, 8.443, 23.863], [2.655, 9.88, 22.338], [9.471, 8.707, 18.707], [6.154, 6.002, 23.807], [6.155, 8.444, 23.865], [7.906, 0.8, 21.855], [0.934, 0.85, 19.623], [0.907, 3.514, 22.046], [6.124, 5.187, 19.957], [2.656, 3.193, 23.863], [2.656, 4.632, 22.333], [7.904, 7.298, 23.435], [4.406, 2.048, 23.437], [2.658, 0.751, 23.808], [7.947, 0.963, 19.795], [0.901, 0.793, 21.858], [4.467, -0.029, 18.149], [2.326, 7.192, 19.135], [6.155, 9.886, 22.34], [9.028, 6.239, 16.349], [9.767, 6.535, 18.222], [7.828, 4.863, 17.847], [7.905, 2.048, 23.442], [4.177, 1.946, 15.361], [9.644, 1.998, 19.613], [6.159, 0.753, 23.815], [1.025, 4.743, 18.216], [8.069, 10.193, 18.264], [0.733, 6.077, 19.725], [0.856, 9.577, 18.46], [0.807, 2.83, 14.452], [2.582, 4.176, 15.982], [7.488, 7.702, 18.764], [4.104, 3.615, 15.066], [8.245, 9.884, 15.225], [0.95, 4.535, 15.216], [4.72, 2.518, 10.833], [6.468, 3.316, 12.761], [1.54, 5.021, 13.578], [1.853, 2.856, 12.275], [7.863, 8.094, 11.861], [0.965, 8.433, 15.702], [4.416, -0.059, 15.799], [4.718, 8.111, 19.487], [9.813, 3.466, 18.048], [5.347, 6.973, 15.231], [7.471, 6.91, 15.407], [1.161, 2.109, 18.008], [4.763, 8.009, 17.032], [4.018, 6.031, 13.729]]}, "run_times": ["melt and quench of 2 cells with the learned potential PET-MAD, 64 runs (165 atoms): 2,286 to 6,324 s each on 4 vCPUs (AMD EPYC, Intel Xeon).", "r²SCAN relaxation, 128 runs (165 atoms): 93 to 1,275 s each on 16 vCPUs (AMD EPYC, Intel Xeon).", "HSE06 single point, 4 runs (165 atoms): 415 to 929 s each on 16 vCPUs (AMD EPYC, Intel Xeon)."]}